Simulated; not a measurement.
{"formula": "K2PbCuF8", "space_group": "P-1", "property": "band gap", "method": {"name": "HSE06, without phonons or spin–orbit coupling, but for the values that name the coupling", "program": "dft", "known_error": "In our tests on 44 magnetic insulators of 3d metals, HSE06 missed the measured gap, mostly an edge of absorption, by 0.7 eV on average, and was usually too wide."}, "notes": ["The least direct gap is taken within one spin.", "Excitations within a partly filled d shell can absorb light far below this gap.", "That is with the moments along c, and is only an estimate, since a magnet's band edges may be other states in the two methods.", "Coordinates of k are in the reciprocal axes of the conventional cell.", "The remaining notes are on the crystal's structure and ground state.", "r²SCAN can choose the wrong magnetic order, or give one to a crystal that really has none."], "caution": "The crystal's structure or ground state is in some doubt; see the notes after the results.", "structure": {"cell": {"a": 4.776, "b": 5.825, "c": 7.465, "alpha": 82.8, "beta": 86.74, "gamma": 84.67}, "sites": [["K", "2i", 0.4062, 0.4859, 0.2593], ["Pb", "1a", 0, 0, 0], ["Cu", "1b", 0, 0, 0.5], ["F", "2i", 0.1217, 0.1039, 0.2504], ["F", "2i", 0.1246, 0.2897, 0.8397], ["F", "2i", 0.2607, 0.7517, 0.5072], ["F", "2i", 0.371, 0.8011, 0.9649]], "relaxed_in": "r²SCAN", "starting_structure": "a calculated one from the Alexandria database"}, "values": {"band_gap_eV": 3.91, "gap_type": "between opposite spins", "valence_top_at": "zone-boundary point k = (0.5, 0, 0)", "conduction_bottom_at": "Γ", "least_direct_gap_eV": 4.17, "least_direct_gap_at": "Γ", "band_gap_with_spin_orbit_eV": 3.91, "sizes_of_the_largest_moments_within_atomic_spheres_μB": {"Cu": 0.79}}, "ground_state": {"method": "r²SCAN", "program": "dft", "energy_above_hull_meV_per_atom": 56, "band_gap_eV": 1.95, "band_gap_with_spin_orbit_eV": 1.95, "magnetic_order": "ferromagnetic", "kind_of_order_is_decided_in_this_method": false}, "notes_on_the_results": {"notes": ["The valence top is in the majority spin, and the conduction bottom in the other.", "Spin–orbit coupling doesn't change the gap in r²SCAN on this structure, and so is taken not to change HSE06's.", "The remaining notes are on the crystal's structure and ground state.", "The magnetic order is undecided, since the lowest states are too close to rank with confidence.", "The gap depends on the order: in r²SCAN and on the same k-points, another state, with opposed spins and no net moment, has a gap that is 0.13 eV wider."]}, "run_times": {"this_property": ["HSE06 single point with band energies (12 atoms, 36 k-points, bands at 5 k-points, spin-polarised): 52 s on 16 vCPUs (Intel Xeon)."]}}